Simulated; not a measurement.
{"formula": "Ca2MgCu4", "space_group": "I4/mcm", "property": "plasma frequency and Fermi velocity", "method": {"name": "r²SCAN", "program": "The DFT code and BoltzTraP2 26.3.1", "known_error": "In our tests on 28 metals, its plasma frequencies missed the measured ones by 13% in the median and were mostly too high, most of all in the magnets Fe and FeSn, at 1.7 and 2.6 times the measured."}, "notes": ["BoltzTraP2 interpolated the bands from 3349 irreducible k-points. The sums over the Fermi surface are at 300 K, without spin–orbit coupling. The plasma frequency is Drude's, unscreened. All electrons are taken to have one mean free path λ, which isn't calculated. Correlations that make electrons heavier are left out."], "values": {"plasma_frequency_eV": 4.48, "rms_fermi_velocity_1e5_m_per_s": 6.19, "resistivity_times_mean_free_path_1e-16_ohm_m2": 16.1, "lowest_plasma_frequency_eV": 3.43, "highest_plasma_frequency_eV": 4.93, "resistivity_times_mean_free_path_along_best_axis_1e-16_ohm_m2": 13.7, "resistivity_times_mean_free_path_along_worst_axis_1e-16_ohm_m2": 24.5}, "structure": {"cell": {"a": 7.47, "c": 10.271}, "sites": [["Ca", "8h", 0.1636, 0.6636, 0], ["Mg", "4a", 0, 0, 0.25], ["Cu", "16l", 0.1461, 0.6461, 0.2931]], "relaxed_in": "r²SCAN", "starting_structure": "a calculated one from the Alexandria database"}, "ground_state": {"method": "r²SCAN", "program": "dft", "energy_above_hull_meV_per_atom": 71, "magnetic_order": "none"}, "notes_on_the_results": {"notes": ["The plasma frequency is 4.93 eV in the ab plane and 3.43 along c, with a root mean square of 4.48. On their own k-mesh, these sums have 0.41 states per eV and atom at the Fermi level.", "The resistivity times λ is 13.7 × 10⁻¹⁶ Ω m² in the ab plane and 24.5 along c, with a harmonic mean of 16.1."]}, "run_times": {"this_property": ["r²SCAN single point with band energies, 16 runs (14 atoms, 192 k-points): from 10 s (bands at 40 k-points) to 2.6 min (bands at 320 k-points) on 16 vCPUs, summing to 17 min.", "BoltzTraP2, band interpolation and Boltzmann transport, 5 runs (14 atoms, 8 bands): from 6 s (40 irreducible k-points) to 14 s (1,183 irreducible k-points) on 4 vCPUs (AMD EPYC), summing to 43 s.", "BoltzTraP2, band interpolation and Boltzmann transport (14 atoms, 8 bands, 3,349 irreducible k-points): 67 s on 32 vCPUs (AMD EPYC).", "Together these used 5.3 vCPU-hours."]}}